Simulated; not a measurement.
{"formula": "C17H17ClN2O3", "space_group": "P-1", "property": "refractive index and optical absorption", "method": {"name": "r²SCAN+rVV10 by independent particles, moved to HSE06's gap, without excitons, local fields, phonons or spin–orbit coupling", "program": "dft", "known_error": "In our tests on three crystals of molecules or rare-gas atoms the refractive index was 6 to 9% too high, partly because their relaxed cells are denser than the measured ones."}, "notes": ["Local fields, which are strong in a molecule or a molecular ion, would lower the index most along its bonds, and can halve the birefringence, though they hardly changed a carbonate's.", "The onsets rest on HSE06's gap, which is too narrow in such crystals, and leave out excitons, which lower a real edge and so take back much of that error, or reverse it. In our two tests, that gap lay 0.3 and 0.4 eV above the measured edge of absorption.", "Coordinates of k are in the reciprocal axes of the conventional cell.", "The remaining notes are on the crystal's structure and ground state.", "In a crystal of molecules, the gap in r²SCAN+rVV10 was typically 35 to 45% narrower than by G₀W₀ in our tests."], "caution": "The crystal's structure or ground state is in some doubt; see the notes after the results.", "structure": {"cell": {"a": 8.297, "b": 9.509, "c": 11.107, "alpha": 112.41, "beta": 97.36, "gamma": 106.4}, "sites": [["C", "2i", 0.0124, 0.4633, 0.2704], ["C", "2i", 0.1009, 0.9589, 0.3169], ["C", "2i", 0.0781, 0.1029, 0.6707], ["C", "2i", 0.1038, 0.5289, 0.8399], ["C", "2i", 0.1259, 0.2681, 0.6715], ["C", "2i", 0.1493, 0.6498, 0.9719], ["C", "2i", 0.1649, 0.3999, 0.8151], ["C", "2i", 0.1788, 0.8751, 0.6742], ["C", "2i", 0.1951, 0.0293, 0.665], ["C", "2i", 0.2527, 0.6448, 0.0776], ["C", "2i", 0.3127, 0.2299, 0.1803], ["C", "2i", 0.3006, 0.1063, 0.235], ["C", "2i", 0.2668, 0.3942, 0.922], ["C", "2i", 0.2786, 0.2976, 0.611], ["C", "2i", 0.311, 0.5158, 0.0527], ["C", "2i", 0.307, 0.4174, 0.5648], ["C", "2i", 0.3934, 0.2189, 0.6141], ["H", "2i", 0.0132, 0.2681, 0.6091], ["H", "2i", 0.0404, 0.3517, 0.2312], ["H", "2i", 0.0449, 0.533, 0.6456], ["H", "2i", 0.045, 0.8035, 0.661], ["H", "2i", 0.1001, 0.7486, 0.9914], ["H", "2i", 0.1368, 0.5654, 0.3114], ["H", "2i", 0.2083, 0.1826, 0.0887], ["H", "2i", 0.2378, 0.8042, 0.604], ["H", "2i", 0.3079, 0.3419, 0.2556], ["H", "2i", 0.2855, 0.7403, 0.179], ["H", "2i", 0.3148, 0.9961, 0.1647], ["H", "2i", 0.3139, 0.2943, 0.9033], ["H", "2i", 0.3976, 0.155, 0.3307], ["H", "2i", 0.4372, 0.2593, 0.155], ["H", "2i", 0.3915, 0.5101, 0.1343], ["H", "2i", 0.3867, 0.8263, 0.4136], ["H", "2i", 0.4094, 0.666, 0.4484], ["O", "2i", 0.1271, 0.0579, 0.2573], ["O", "2i", 0.2137, 0.9141, 0.3545], ["O", "2i", 0.3586, 0.0965, 0.6526], ["N", "2i", 0.3212, 0.5173, 0.5265], ["N", "2i", 0.4555, 0.755, 0.4183], ["Cl", "2i", 0.3004, 0.9232, 0.8412]], "relaxed_in": "r²SCAN+rVV10", "starting_structure": "a measured one from the Crystallography Open Database"}, "values": {"refractive_index_at_long_wavelengths": 1.76, "electronic_permittivity": 3.09, "refractive_index_at_589_nm": 1.8, "refractive_index_at_589_nm_by_polarisation": {"at 52° from a": 1.68, "at 23° from c": 1.74, "at 30° from b": 1.97}, "birefringence_at_long_wavelengths": 0.251, "birefringence_at_589_nm": 0.292, "abbe_number": 21, "onset_of_direct_absorption_at_1_per_μm_eV": 3.53, "onset_above_band_gap_eV": 0.05, "onset_of_direct_absorption_at_10_per_μm_eV": 4.13, "direct_absorption_at_589_nm_per_μm": 0, "efficiency_of_an_ideal_solar_cell_0.5_μm_thick_by_direct_absorption_percent": 1.1}, "ground_state": {"method": "r²SCAN+rVV10", "program": "dft", "energy_above_hull_meV_per_atom": 246, "magnetic_order": "none"}, "notes_on_the_results": {"notes": ["Every transition is moved up by 0.84 eV, which makes the least direct gap 3.49 eV, as in HSE06. That is also its band gap, to within 0.02 eV.", "The transition across r²SCAN+rVV10's least direct gap, at the zone-boundary point k = (0.5, −0.5, 0.5), is forbidden or nearly so: its Kane energy 2|p|²/m is under 0.01 eV. The first transition at that point whose mean Kane energy is 1 eV or more lies 1.20 eV higher.", "Some polarisation reaches 1 per μm at 3.50 eV, and at 3.74 eV all of them do, a spread of 0.24 eV. The first polarisation lies at 22° from b and the last at 24° from c, 82° apart.", "Up to 10 eV, the mean ε₂, smoothed by 0.1 eV, has 5 peaks, of which the lowest in energy and the most prominent are 0.49 at 3.7 eV, 3.0 at 5.0 eV, 3.2 at 6.1 eV and 1.9 at 8.8 eV.", "The remaining notes are on the crystal's structure and ground state.", "The crystal's relaxation moved far from the starting structure.", "Its volume ends 8% smaller than in the measured structure from which it began. The calculation leaves out thermal and zero-point expansion."]}, "run_times": {"this_property": ["HSE06 single point with band energies (80 atoms, 12 k-points, bands at 7 k-points): 50 s on 32 vCPUs (Intel Xeon).", "r²SCAN+rVV10 single point with independent-particle optics (80 atoms, 36 k-points, 306 bands, k·p interpolation between the k-points): 1.8 min on 16 vCPUs (Intel Xeon).", "r²SCAN+rVV10 single point with independent-particle optics (80 atoms, 36 k-points, 1 k-point for the optics, 110 empty bands): 42 s on 16 vCPUs (AMD EPYC).", "Together these used 67 vCPU-minutes."]}}